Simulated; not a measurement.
{"molecule": "BF2(NH3)", "what": "The cross section and rate for the ionisation of amminedifluoroboron by electrons, with its polarisability, in the gas", "formula": "H3BF2N", "ligands": {"NH3": "ammine"}, "about": "Each species is calculated as one molecule in vacuum, in its lowest form found. Molecules are chosen to fill series, and some have never been made.", "series": ["The ions of MF2(NH3), in the gas", "The ions of B(NH3)X2, in the gas", "The ions of BFₙ(NH3), in the gas"], "method": {"structure": "The lowest form found of the neutral, a doublet, from starts that the learned potential OrbMol-v2 proposed. It was relaxed in ωB97X-D3(BJ), in PySCF.", "cross_section": "The binary-encounter-Bethe (BEB) model of Kim and Rudd (Phys. Rev. A 50, 3954), a formula with no fitted constant, on the binding and kinetic energies of Hartree–Fock orbitals from PySCF 2.15.1. Those are in def2-TZVP. The level with the largest share (99%) of the orbital that ωB97X-D3(BJ)'s ion lacks is moved to ωB97M-V's vertical ionisation energy, as is any that lies above that, and the others keep Hartree–Fock's energies, which are often too deep. The rates depend strongly on those levels, so they're rougher than the peak. It's the total over all the ions that a collision gives, but leaves out excitation followed by autoionisation. Orbitals of like energies are listed together.", "on_G₀W₀'s_levels": "The same sum, on ωB97X-D3(BJ)'s orbitals in that basis, with their binding energies from PySCF's G₀W₀ (density-fitted, by analytic continuation), and with no level moved. Each estimates a band of the photoelectron spectrum, without spin–orbit coupling, though beyond about 20 eV a real band often breaks up into satellites. Levels that DFT puts deeper than 40 eV only keep DFT's energies, and are marked so. A level's make-up is Löwdin's, in the free atoms' orbitals. Each spin has levels of its own, which only roughly stand for the ion's multiplets.", "dipole_and_polarisability": "ωB97M-V without its VV10 term, in PySCF, with all electrons in x2c-TZVPPall and diffuse functions. The polarisability is the electronic part alone, from the dipole in small static fields."}, "checks_against_measurements": ["On 13 measured peak cross sections of main-group molecules (etchants, CO2 and halides of Si, Ga, Ge and Sn), BEB on Hartree–Fock's levels is off by a mean of 1.54 Å² (20.6%), and it misses the limits that were set beforehand (20% in values, 50% in their differences, and 85% of those with the right sign). Its mean signed error is -9.8%, and its largest is 3.71 Å². Its differences between related molecules are 38% off, and 10 of the 11 that are clearly not zero have the right sign. On those 13, BEB on G₀W₀'s levels is off by 22.7%, and misses the limits too. On 7 more (alcohols, oxides of nitrogen and C2H2), which are too few to judge, the two are off by 12.5% and 20.6%, or 16.1% and 19.5% with a rough value for SiMe4.", "The rates, and the cross sections away from the peak, aren't checked.", "On 240 measured photoelectron bands up to 20 eV, of 50 small closed-shell molecules with no metal (matched in order), G₀W₀ is off by a mean of 0.24 eV (1.6%) and at most 1.0 eV, which passes the limit of 3% that was set beforehand. On 58 measured first bands of closed shells, many with heavy atoms, G₀W₀ is off by a mean of 0.15 eV (1.3%) and at most 0.5 eV, which passes the limit of 3% that was set beforehand. Radicals' aren't checked.", "On 16 measured polarisabilities (of hydrides, halides, three metallocenes and OsO4), ωB97M-V is off by a mean of 0.31 Å³ (3.6%), which passes the limit of 6% that was set beforehand, as do its trends. It had no case like this one, so this counts as unchecked."], "vertical_ionisation_energy_eV": {"ωB97M-V": 6.9, "PBE0-D3(BJ)": 7.17, "r²SCAN-D4": 7.19, "B2GP-PLYP-D3(BJ)": 7.07, "CCSD(T)": 7.06}, "Hartree–Fock_orbitals_[binding_eV,kinetic_eV,electrons]": [[8.0, 37.8, 1, "moved to the ionisation energy"], [15.4, 70.6, 2], [15.9, 88.5, 2], [16.3, 84.7, 1], [16.6, 85.5, 1], [17.1, 77.4, 1], [17.9, 73.9, 1], [18.4, 77.1, 2], [18.7, 63.3, 2], [20.3, 41.4, 2], [20.5, 39.1, 2], [21.0, 65.5, 2], [34.5, 50.4, 2], [42.1, 103.5, 3], [42.8, 100.3, 1], [208.4, 296.9, 2], [426.1, 601.8, 2], [714.1, 1013.3, 4]], "BEB_cross_section_Å²": {"8 eV": 0.157, "10 eV": 0.44, "12 eV": 0.678, "15 eV": 0.949, "20 eV": 1.65, "30 eV": 3.59, "50 eV": 5.6, "70 eV": 6.35, "100 eV": 6.57, "200 eV": 5.73, "500 eV": 3.64, "1000 eV": 2.28}, "its_peak": {"eV": 96, "Å²": 6.57}, "BEB_rate_coefficient_for_Maxwellian_electrons_m³_per_s": {"kT = 2 eV": {"value": 4.4e-16, "with_the_methods'_highest_and_lowest_ionisation_energies": [3.6e-16, 4.4e-16]}, "kT = 3 eV": {"value": 2e-15, "with_the_methods'_highest_and_lowest_ionisation_energies": [1.7e-15, 2e-15]}, "kT = 5 eV": {"value": 8.5e-15, "with_the_methods'_highest_and_lowest_ionisation_energies": [7.8e-15, 8.5e-15]}, "kT = 10 eV": {"value": 3.9e-14, "with_the_methods'_highest_and_lowest_ionisation_energies": [3.7e-14, 3.9e-14]}}, "on_G₀W₀'s_levels": {"G₀W₀_levels_[binding_eV,kinetic_eV,electrons,make-up]": [[7.0, 39.9, 1, "40% B 2p, 29% B 2s"], [14.0, 78.0, 2, "70% F 2p, 24% N 2p"], [14.0, 90.1, 2, "98% F 2p"], [14.4, 86.5, 2, "99% F 2p"], [15.2, 75.8, 1, "88% F 2p"], [15.8, 73.2, 1, "83% F 2p"], [16.7, 80.4, 2, "87% F 2p"], [17.0, 63.3, 2, "59% F 2p, 25% N 2p"], [18.9, 61.8, 2, "44% F 2p, 31% N 2p"], [19.5, 39.3, 4, "64% N 2p, 27% H 1s"], [30.7, 51.6, 2, "60% N 2s, 30% H 1s"], [36.3, 106.2, 2, "85% F 2s"], [36.8, 99.7, 2, "80% F 2s"], [188.0, 296.5, 2, "100% B 1s", "DFT's"], [394.8, 601.3, 2, "100% N 1s", "DFT's"], [672.6, 1012.8, 4, "100% F 1s", "DFT's"]], "BEB_cross_section_Å²": {"8 eV": 0.125, "10 eV": 0.388, "12 eV": 0.613, "15 eV": 0.952, "20 eV": 2.02, "30 eV": 4.23, "50 eV": 6.45, "70 eV": 7.24, "100 eV": 7.43, "200 eV": 6.42, "500 eV": 4.06, "1000 eV": 2.54}, "its_peak": {"eV": 94, "Å²": 7.44}, "BEB_rate_coefficient_for_Maxwellian_electrons_m³_per_s": {"kT = 2 eV": 4e-16, "kT = 3 eV": 1.9e-15, "kT = 5 eV": 9.3e-15, "kT = 10 eV": 4.5e-14}, "agreement": "Its first level, at 7.04 eV, is 2% above ωB97M-V's vertical ionisation energy. Its peak is 13% above that on Hartree–Fock's levels, and its rate at kT = 3 eV is 2% below theirs."}, "in_ωB97M-V": {"dipole_moment_D": 5.71, "mean_polarisability_Å³": 6.24}, "atoms_in_ωB97X-D3(BJ)_Å": "B 0.000 0.000 0.000; F 1.373 -0.021 -0.056; F -0.615 0.619 -1.062; N -0.361 0.952 1.313; H -1.369 1.014 1.426; H 0.014 1.895 1.185; H 0.041 0.550 2.155", "run_times": ["ωB97X-D3(BJ) relaxations of a neutral species, with its vibrations, and its single points in four functionals and with spin–orbit coupling, and its ions at that structure, its Hartree–Fock orbitals and its dipole in small fields, in PySCF (7 atoms): 299 s on 4 vCPUs (AMD EPYC).", "ωB97X-D3(BJ) single points of a neutral and its cation, with the neutral's Hartree–Fock orbitals and G0W0 levels, in PySCF (7 atoms): 25 s on 4 vCPUs (AMD EPYC)."]}